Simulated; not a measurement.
{"formula": "C8H13NO3S", "space_group": "P2_1", "property": "band gap under pressure", "method": {"name": "r²SCAN+rVV10, from cells of slightly less and more volume with the shape and atoms relaxed, at 0 K", "program": "dft", "known_error": "In our tests of r²SCAN on nine mostly stiff crystals without moments, the gap's dE/d ln V was on average 1.0 eV from the measured one and its dE/dP 7 meV per GPa, though a soft crystal's error per GPa can be many times that."}, "notes": ["Its molecules, chains or layers are only weakly bound to one another, so the modulus, and any slope per GPa, is rough.", "The remaining notes are on the crystal's structure and ground state.", "In a crystal of molecules, the gap in r²SCAN+rVV10 was typically 35 to 45% narrower than by G₀W₀ in our tests."], "structure": {"cell": {"a": 6.084, "b": 8.856, "c": 7.946, "beta": 93.56}, "sites": [["C", "2a", 0.0365, 0, 0.2017], ["C", "2a", 0.035, 0.3698, 0.9196], ["C", "2a", 0.0976, 0.6282, 0.535], ["C", "2a", 0.1587, 0.5404, 0.6953], ["C", "2a", 0.2861, 0.3533, 0.9258], ["C", "2a", 0.3406, 0.6132, 0.8096], ["C", "2a", 0.3554, 0.2973, 0.7551], ["C", "2a", 0.3911, 0.5081, 0.9628], ["H", "2a", 0.0157, 0.8918, 0.9532], ["H", "2a", 0.0424, 0.7638, 0.1236], ["H", "2a", 0.0614, 0.0918, 0.5222], ["H", "2a", 0.0831, 0.1008, 0.1332], ["H", "2a", 0.1034, 0.7496, 0.5512], ["H", "2a", 0.1769, 0.9679, 0.2862], ["H", "2a", 0.2859, 0.7248, 0.8483], ["H", "2a", 0.3056, 0.1802, 0.7314], ["H", "2a", 0.3411, 0.2725, 0.0228], ["H", "2a", 0.3243, 0.5544, 0.0765], ["H", "2a", 0.4311, 0.9959, 0.0109], ["H", "2a", 0.4861, 0.6308, 0.7383], ["H", "2a", 0.4655, 0.8039, 0.2518], ["O", "2a", 0.2465, 0.3273, 0.3192], ["O", "2a", 0.268, 0.5919, 0.4194], ["O", "2a", 0.4123, 0.9252, 0.544], ["N", "2a", 0.2421, 0.396, 0.6271], ["S", "2a", 0.3508, 0.4233, 0.446]], "relaxed_in": "r²SCAN+rVV10", "starting_structure": "a measured one from the Crystallography Open Database"}, "values": {"gap_slope_with_pressure_meV_per_GPa": 120, "gap_slope_with_log_volume_eV": -1.66, "least_direct_gap_slope_with_log_volume_eV": -1.96, "hydrostatic_bulk_modulus_GPa": 13.8}, "ground_state": {"method": "r²SCAN+rVV10", "program": "dft", "energy_above_hull_meV_per_atom": 196, "band_gap_eV": 5.36, "magnetic_order": "none"}, "notes_on_the_results": {"notes": ["With 2% less and more volume (steps of 0.02 in ln V), and the shape and atoms relaxed, the pressure changes by +0.30 and −0.25 GPa, which is a bulk modulus of 13.8 GPa. Each 1% of volume changes a by 0.36%, b by 0.39% and c by 0.25%, and the angles too.", "The r²SCAN+rVV10 gap changes by +34 meV when squeezed and by −32 meV when stretched, so dE/d ln V is −1.66 eV and dE/dP is 120.5 meV per GPa.", "The least direct gap changes by +40 meV when squeezed and by −38 meV when stretched, so its dE/d ln V is −1.96 eV and its dE/dP is 142.4 meV per GPa.", "The remaining notes are on the crystal's structure and ground state.", "Its volume ends 5% smaller than in the measured structure from which it began. The calculation leaves out thermal and zero-point expansion."]}, "run_times": {"this_property": ["r²SCAN+rVV10 relaxation in a fixed cell, 9 runs (52 atoms, 90 k-points): from 14 s (1 step) to 60 s (9 steps) on 16 vCPUs, summing to 6.0 min.", "r²SCAN+rVV10 single point with band energies, 3 runs (52 atoms, 24 k-points, bands at 57 k-points): 19 to 22 s each on 16 vCPUs, summing to 61 s.", "Together these used 1.9 vCPU-hours."]}}